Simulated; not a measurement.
{"material": "amorphous Al₀.₉Sm₀.₁O₁.₅ on GaN", "family": "amorphous insulators on GaN and silicon carbide", "design": {"channel": "GaN", "host": "Al", "guest": "Sm", "share": 0.1, "nitrogen": 0}, "what": "one periodic stack of amorphous Al₀.₉Sm₀.₁O₁.₅ and GaN(0001), with two interfaces", "formula": "Al45Ga120Sm5H18N120O84", "method": "Quenched from the melt with the learned potential PET-MAD, and partly relaxed in r²SCAN (our DFT code) with the channel's inner planes held. The barriers use this stack's line-up, HSE06 edges for the channel, and dielectric-dependent PBE0 edges for the vibrating glass. The channel is two mirrored halves, whose backs are capped with hydrogen and face each other across a gap.", "check_against_measurements": {"summary": "Barriers for holes were compared with 18 photoemission values from three groups, mostly of simple oxides on GaN. A change of insulator within one group's values was 0.63 eV off, against 1.03 eV for predicting no change, but among the metal oxides alone it was hardly better than predicting no change. Barriers for electrons failed the same check (1.6 eV off, no better than no change), and oxynitrides, the interface's own dipole and the other properties are unchecked.", "properties": {"barrier for holes": {"bar": "missed, with an error in a change of 0.63 eV, where 0.5 was allowed and predicting no change gives 1.03", "least_change_taken_as_resolved": "0.65 eV"}}, "failed": {"barrier for electrons": "an error in a change of 1.63 eV, against a bar of 0.50 and 1.60 for predicting no change"}}, "known_limit": "Against 12 measured cases on GaN and SiC, ten of this method's conduction edges were within about 0.8 eV, as often high as low. MgO's was about 3 eV too low, and that of an oxide of Al and Ti 1.5 eV too high. So a change in the barrier for electrons between insulators was no better than predicting none. Where our DFT code holds a lanthanide's 4f shell in the core, it uses pslibrary's PAW files with an added f projector. That projector was set by agreement with VASP, so a repeat in VASP isn't wholly independent.", "caveats": ["The learned potential treated Sm as Y. DFT has Sm with its 4f shell in the core, so the edges leave out any 4f levels.", "By our own rule, a cell is partly crystallised if its cations' strongest Bragg peak is over half a perfect crystal's. Glassy ones have 0.15 to 0.4 of it, and some lie between.", "The hybrid's gaps of these glasses can miss those of real films by about 2 eV either way. Silica's is 9.9 eV against a measured 8.9 (Afanas'ev and Stesmans, 2000), and MgO's barriers on GaN are 2.3 eV for holes and 0.1 for electrons, against a measured 1.2 and 2.8 (Supardan and colleagues, 2019)."], "against_photoemission": "This very pair wasn't compared. In the check's Al₂O₃ on GaN, the insulator's conduction edge over the channel's valence edge is 0.13 eV above the median of 3 series of measurements (whose values span 0.8 eV), and the barrier for holes is within 0.1 eV of the median of 2 series of measurements (whose values span 0.8 eV). This design may miss by another amount.", "quench_ps": 13.8, "partly_crystallised": false, "strongest_bragg_peak_of_the_cations": 0.191, "barriers_ev": {"electrons": 2.899, "holes": 1.041}, "r2scan_gap_at_one_k_point_ev": 1.069, "largest_force_left_ev_angstrom": 0.06, "structure_from_learned_potential": {"lattice_angstrom": [[9.567, 5.524, 0.0], [-9.567, 5.524, 0.0], [0.0, 0.0, 46.139]], "sites_fractional": [["Ga", 0.9997, 0.4956, 0.6061], ["Ga", 0.1693, 0.8293, 0.6045], ["Ga", 0.01, 0.9986, 0.6109], ["Ga", 0.1669, 0.3295, 0.6096], ["Ga", 0.3371, 0.6637, 0.6053], ["Ga", 0.3354, 0.1636, 0.6072], ["Ga", 0.4971, 0.4894, 0.6072], ["Ga", 0.6655, 0.8226, 0.6075], ["Ga", 0.5025, 0.9933, 0.6068], ["Ga", 0.664, 0.3241, 0.6046], ["Ga", 0.8315, 0.6601, 0.6087], ["Ga", 0.8378, 0.1629, 0.6085], ["N", 0.169, 0.6629, 0.5926], ["N", 0.3376, 0.9977, 0.5938], ["N", 0.1682, 0.1628, 0.5944], ["N", 0.3337, 0.4949, 0.5945], ["N", 0.504, 0.8298, 0.593], ["N", 0.4983, 0.3268, 0.5927], ["N", 0.6651, 0.6576, 0.5937], ["N", 0.8383, 0.9924, 0.5969], ["N", 0.6689, 0.1587, 0.5929], ["N", 0.8313, 0.4947, 0.594], ["N", 0.9994, 0.8289, 0.5953], ["N", 0.0018, 0.3298, 0.5941], ["Ga", 0.1669, 0.666, 0.5507], ["Ga", 0.3347, 0.0006, 0.5513], ["Ga", 0.1664, 0.1661, 0.5521], ["Ga", 0.333, 0.4986, 0.5518], ["Ga", 0.5008, 0.8333, 0.551], ["Ga", 0.4994, 0.3326, 0.5509], ["Ga", 0.6664, 0.6653, 0.5516], ["Ga", 0.8345, 0.9991, 0.5528], ["Ga", 0.6673, 0.1653, 0.5512], ["Ga", 0.8332, 0.5, 0.5515], ["Ga", 0.999, 0.8333, 0.5521], ["Ga", 0.0004, 0.3326, 0.5519], ["N", 0.0, 0.5, 0.5379], ["N", 0.1667, 0.8333, 0.5379], ["N", 0.0, 0.0, 0.5379], ["N", 0.1667, 0.3333, 0.5379], ["N", 0.3333, 0.6667, 0.5379], ["N", 0.3333, 0.1667, 0.5379], ["N", 0.5, 0.5, 0.5379], ["N", 0.6667, 0.8333, 0.5379], ["N", 0.5, 0.0, 0.5379], ["N", 0.6667, 0.3333, 0.5379], ["N", 0.8333, 0.6667, 0.5379], ["N", 0.8333, 0.1667, 0.5379], ["Ga", 0.0, 0.5, 0.4955], ["Ga", 0.1667, 0.8333, 0.4955], ["Ga", 0.0, 0.0, 0.4955], ["Ga", 0.1667, 0.3333, 0.4955], ["Ga", 0.3333, 0.6667, 0.4955], ["Ga", 0.3333, 0.1667, 0.4955], ["Ga", 0.5, 0.5, 0.4955], ["Ga", 0.6667, 0.8333, 0.4955], ["Ga", 0.5, 0.0, 0.4955], ["Ga", 0.6667, 0.3333, 0.4955], ["Ga", 0.8333, 0.6667, 0.4955], ["Ga", 0.8333, 0.1667, 0.4955], ["N", 0.1667, 0.6667, 0.4817], ["N", 0.3333, 1.0, 0.4817], ["N", 0.1667, 0.1667, 0.4817], ["N", 0.3333, 0.5, 0.4817], ["N", 0.5, 0.8333, 0.4817], ["N", 0.5, 0.3333, 0.4817], ["N", 0.6667, 0.6667, 0.4817], ["N", 0.8333, 1.0, 0.4817], ["N", 0.6667, 0.1667, 0.4817], ["N", 0.8333, 0.5, 0.4817], ["N", 0.0, 0.8333, 0.4817], ["N", 1.0, 0.3333, 0.4817], ["Ga", 0.1667, 0.6667, 0.4392], ["Ga", 0.3333, 1.0, 0.4392], ["Ga", 0.1667, 0.1667, 0.4392], ["Ga", 0.3333, 0.5, 0.4392], ["Ga", 0.5, 0.8333, 0.4392], ["Ga", 0.5, 0.3333, 0.4392], ["Ga", 0.6667, 0.6667, 0.4392], ["Ga", 0.8333, 1.0, 0.4392], ["Ga", 0.6667, 0.1667, 0.4392], ["Ga", 0.8333, 0.5, 0.4392], ["Ga", 0.0, 0.8333, 0.4392], ["Ga", 1.0, 0.3333, 0.4392], ["N", 0.0, 0.5, 0.4254], ["N", 0.1667, 0.8333, 0.4254], ["N", 0.0, 0.0, 0.4254], ["N", 0.1667, 0.3333, 0.4254], ["N", 0.3333, 0.6667, 0.4254], ["N", 0.3333, 0.1667, 0.4254], ["N", 0.5, 0.5, 0.4254], ["N", 0.6667, 0.8333, 0.4254], ["N", 0.5, 0.0, 0.4254], ["N", 0.6667, 0.3333, 0.4254], ["N", 0.8333, 0.6667, 0.4254], ["N", 0.8333, 0.1667, 0.4254], ["Ga", 0.0, 0.5, 0.3829], ["Ga", 0.1667, 0.8333, 0.3829], ["Ga", 0.0, 0.0, 0.3829], ["Ga", 0.1667, 0.3333, 0.3829], ["Ga", 0.3333, 0.6667, 0.3829], ["Ga", 0.3333, 0.1667, 0.3829], ["Ga", 0.5, 0.5, 0.3829], ["Ga", 0.6667, 0.8333, 0.3829], ["Ga", 0.5, 0.0, 0.3829], ["Ga", 0.6667, 0.3333, 0.3829], ["Ga", 0.8333, 0.6667, 0.3829], ["Ga", 0.8333, 0.1667, 0.3829], ["N", 0.1667, 0.6667, 0.3691], ["N", 0.3333, 1.0, 0.3691], ["N", 0.1667, 0.1667, 0.3691], ["N", 0.3333, 0.5, 0.3691], ["N", 0.5, 0.8333, 0.3691], ["N", 0.5, 0.3333, 0.3691], ["N", 0.6667, 0.6667, 0.3691], ["N", 0.8333, 1.0, 0.3691], ["N", 0.6667, 0.1667, 0.3691], ["N", 0.8333, 0.5, 0.3691], ["N", 0.0, 0.8333, 0.3691], ["N", 1.0, 0.3333, 0.3691], ["H", 0.3333, 1.0, 0.347], ["H", 0.1667, 0.1667, 0.347], ["H", 0.3333, 0.5, 0.347], ["H", 0.5, 0.8333, 0.347], ["H", 0.6667, 0.6667, 0.347], ["H", 0.6667, 0.1667, 0.347], ["H", 0.8333, 0.5, 0.347], ["H", 0.0, 0.8333, 0.347], ["H", 1.0, 0.3333, 0.347], ["Ga", 1.0, 0.5033, 0.0011], ["Ga", 0.1663, 0.8365, 0.9993], ["Ga", 0.9922, 0.9964, 0.9964], ["Ga", 0.1607, 0.3331, 0.002], ["Ga", 0.3328, 0.6696, 0.0028], ["Ga", 0.3248, 0.1693, 0.0017], ["Ga", 0.4954, 0.5022, 0.0005], ["Ga", 0.6635, 0.8323, 0.9994], ["Ga", 0.5014, 0.0081, 0.9977], ["Ga", 0.6629, 0.3407, 0.0021], ["Ga", 0.8306, 0.6662, 0.997], ["Ga", 0.8317, 0.1708, 0.0011], ["N", 0.1657, 0.6703, 0.0146], ["N", 0.3338, 0.0047, 0.0129], ["N", 0.1548, 0.1628, 0.0144], ["N", 0.3288, 0.5001, 0.0151], ["N", 0.5008, 0.8411, 0.0131], ["N", 0.4937, 0.3359, 0.0145], ["N", 0.6636, 0.6661, 0.0138], ["N", 0.828, 0.0012, 0.0129], ["N", 0.6647, 0.1714, 0.014], ["N", 0.834, 0.5043, 0.0138], ["N", 0.9981, 0.8332, 0.0126], ["N", 0.997, 0.3358, 0.0149], ["Ga", 0.1663, 0.6675, 0.0567], ["Ga", 0.3338, 0.0001, 0.0558], ["Ga", 0.1639, 0.165, 0.0564], ["Ga", 0.3331, 0.4997, 0.057], ["Ga", 0.5014, 0.8355, 0.056], ["Ga", 0.4991, 0.3339, 0.0567], ["Ga", 0.667, 0.6666, 0.0559], ["Ga", 0.8333, 0.9999, 0.0556], ["Ga", 0.6661, 0.1666, 0.0562], ["Ga", 0.834, 0.5017, 0.0562], ["Ga", 0.9995, 0.8333, 0.0551], ["Ga", 0.9996, 0.3337, 0.0569], ["N", 0.0, 0.5, 0.0702], ["N", 0.1667, 0.8333, 0.0702], ["N", 0.0, 0.0, 0.0702], ["N", 0.1667, 0.3333, 0.0702], ["N", 0.3333, 0.6667, 0.0702], ["N", 0.3333, 0.1667, 0.0702], ["N", 0.5, 0.5, 0.0702], ["N", 0.6667, 0.8333, 0.0702], ["N", 0.5, 0.0, 0.0702], ["N", 0.6667, 0.3333, 0.0702], ["N", 0.8333, 0.6667, 0.0702], ["N", 0.8333, 0.1667, 0.0702], ["Ga", 0.0, 0.5, 0.1126], ["Ga", 0.1667, 0.8333, 0.1126], ["Ga", 0.0, 0.0, 0.1126], ["Ga", 0.1667, 0.3333, 0.1126], ["Ga", 0.3333, 0.6667, 0.1126], ["Ga", 0.3333, 0.1667, 0.1126], ["Ga", 0.5, 0.5, 0.1126], ["Ga", 0.6667, 0.8333, 0.1126], ["Ga", 0.5, 0.0, 0.1126], ["Ga", 0.6667, 0.3333, 0.1126], ["Ga", 0.8333, 0.6667, 0.1126], ["Ga", 0.8333, 0.1667, 0.1126], ["N", 0.1667, 0.6667, 0.1265], ["N", 0.3333, 1.0, 0.1265], ["N", 0.1667, 0.1667, 0.1265], ["N", 0.3333, 0.5, 0.1265], ["N", 0.5, 0.8333, 0.1265], ["N", 0.5, 0.3333, 0.1265], ["N", 0.6667, 0.6667, 0.1265], ["N", 0.8333, 1.0, 0.1265], ["N", 0.6667, 0.1667, 0.1265], ["N", 0.8333, 0.5, 0.1265], ["N", 0.0, 0.8333, 0.1265], ["N", 1.0, 0.3333, 0.1265], ["Ga", 0.1667, 0.6667, 0.1689], ["Ga", 0.3333, 1.0, 0.1689], ["Ga", 0.1667, 0.1667, 0.1689], ["Ga", 0.3333, 0.5, 0.1689], ["Ga", 0.5, 0.8333, 0.1689], ["Ga", 0.5, 0.3333, 0.1689], ["Ga", 0.6667, 0.6667, 0.1689], ["Ga", 0.8333, 1.0, 0.1689], ["Ga", 0.6667, 0.1667, 0.1689], ["Ga", 0.8333, 0.5, 0.1689], ["Ga", 0.0, 0.8333, 0.1689], ["Ga", 1.0, 0.3333, 0.1689], ["N", 0.0, 0.5, 0.1827], ["N", 0.1667, 0.8333, 0.1827], ["N", 0.0, 0.0, 0.1827], ["N", 0.1667, 0.3333, 0.1827], ["N", 0.3333, 0.6667, 0.1827], ["N", 0.3333, 0.1667, 0.1827], ["N", 0.5, 0.5, 0.1827], ["N", 0.6667, 0.8333, 0.1827], ["N", 0.5, 0.0, 0.1827], ["N", 0.6667, 0.3333, 0.1827], ["N", 0.8333, 0.6667, 0.1827], ["N", 0.8333, 0.1667, 0.1827], ["Ga", 0.0, 0.5, 0.2252], ["Ga", 0.1667, 0.8333, 0.2252], ["Ga", 0.0, 0.0, 0.2252], ["Ga", 0.1667, 0.3333, 0.2252], ["Ga", 0.3333, 0.6667, 0.2252], ["Ga", 0.3333, 0.1667, 0.2252], ["Ga", 0.5, 0.5, 0.2252], ["Ga", 0.6667, 0.8333, 0.2252], ["Ga", 0.5, 0.0, 0.2252], ["Ga", 0.6667, 0.3333, 0.2252], ["Ga", 0.8333, 0.6667, 0.2252], ["Ga", 0.8333, 0.1667, 0.2252], ["N", 0.1667, 0.6667, 0.239], ["N", 0.3333, 1.0, 0.239], ["N", 0.1667, 0.1667, 0.239], ["N", 0.3333, 0.5, 0.239], ["N", 0.5, 0.8333, 0.239], ["N", 0.5, 0.3333, 0.239], ["N", 0.6667, 0.6667, 0.239], ["N", 0.8333, 1.0, 0.239], ["N", 0.6667, 0.1667, 0.239], ["N", 0.8333, 0.5, 0.239], ["N", 0.0, 0.8333, 0.239], ["N", 1.0, 0.3333, 0.239], ["H", 0.3333, 1.0, 0.2611], ["H", 0.1667, 0.1667, 0.2611], ["H", 0.3333, 0.5, 0.2611], ["H", 0.5, 0.8333, 0.2611], ["H", 0.6667, 0.6667, 0.2611], ["H", 0.6667, 0.1667, 0.2611], ["H", 0.8333, 0.5, 0.2611], ["H", 0.0, 0.8333, 0.2611], ["H", 1.0, 0.3333, 0.2611], ["O", 0.0715, 0.5296, 0.7799], ["O", 0.8189, 0.1663, 0.6473], ["O", 0.4184, 0.5901, 0.8114], ["O", 0.947, 0.9604, 0.9586], ["Al", 0.1381, 0.3169, 0.8912], ["Al", 0.3126, 0.6477, 0.888], ["Al", 0.4782, 0.6608, 0.9457], ["O", 0.6603, 0.3249, 0.845], ["Al", 0.1196, 0.778, 0.7197], ["Al", 0.2111, 0.9875, 0.6627], ["Al", 0.2831, 0.2018, 0.7803], ["O", 0.4275, 0.7703, 0.6984], ["Al", 0.6643, 0.1533, 0.6587], ["Al", 0.7965, 0.4739, 0.8276], ["Al", 0.7531, 0.8589, 0.7694], ["O", 0.7936, 0.8156, 0.9058], ["O", 0.8062, 0.0294, 0.78], ["Al", 0.0299, 0.4085, 0.8104], ["O", 0.2829, 0.8272, 0.7964], ["O", 0.6607, 0.6861, 0.6974], ["Al", 0.4358, 0.9374, 0.8123], ["O", 0.1374, 0.2123, 0.7582], ["O", 0.5284, 0.9819, 0.6481], ["Al", 0.6414, 0.6207, 0.6626], ["Al", 0.9723, 0.3886, 0.7506], ["Al", 0.843, 0.5732, 0.7572], ["Sm", 0.1781, 0.051, 0.8521], ["O", 0.1578, 0.3696, 0.8198], ["O", 0.4649, 0.2687, 0.9175], ["O", 0.9459, 0.9174, 0.8531], ["Al", 0.3132, 0.1303, 0.7171], ["O", 0.2229, 0.4789, 0.8707], ["O", 0.7695, 0.1311, 0.8347], ["Al", 0.1875, 0.6737, 0.9476], ["O", 0.8071, 0.658, 0.9579], ["O", 0.1403, 0.6489, 0.6938], ["Al", 0.0086, 0.3473, 0.9455], ["O", 0.2019, 0.6572, 0.9121], ["O", 0.1391, 0.4438, 0.7308], ["O", 0.3763, 0.2522, 0.8594], ["Al", 0.1803, 0.678, 0.6573], ["Al", 0.8308, 0.1421, 0.6994], ["O", 0.664, 0.7777, 0.8553], ["O", 0.3977, 0.0377, 0.8373], ["Al", 0.316, 0.4754, 0.8385], ["Al", 0.2564, 0.3651, 0.7357], ["O", 0.4694, 0.5166, 0.8637], ["Al", 0.9058, 0.9814, 0.8852], ["O", 0.9642, 0.1085, 0.6899], ["O", 0.8421, 0.2198, 0.9612], ["O", 0.7563, 0.48, 0.7894], ["O", 0.6603, 0.4373, 0.6889], ["O", 0.3409, 0.6746, 0.9625], ["Al", 0.6621, 0.9797, 0.8569], ["O", 0.7368, 0.2348, 0.6926], ["O", 0.4645, 0.2805, 0.7997], ["O", 0.3247, 0.0948, 0.7538], ["O", 0.2443, 0.238, 0.7035], ["O", 0.0184, 0.7219, 0.7558], ["Al", 0.5077, 0.3098, 0.6656], ["Al", 0.648, 0.3039, 0.7139], ["Al", 0.3953, 0.9505, 0.8715], ["O", 0.6151, 0.763, 0.6465], ["Al", 0.6396, 0.4005, 0.9266], ["O", 0.2101, 0.96, 0.7007], ["O", 0.8974, 0.2101, 0.7338], ["O", 0.3384, 0.6943, 0.6453], ["O", 0.0016, 0.3257, 0.9084], ["O", 0.6187, 0.5185, 0.9043], ["O", 0.1873, 0.0969, 0.8085], ["O", 0.1898, 0.8369, 0.6454], ["O", 0.6735, 0.5702, 0.7496], ["Al", 0.4927, 0.1073, 0.7596], ["O", 0.8208, 0.6282, 0.8411], ["O", 0.2956, 0.1793, 0.9625], ["Al", 0.6883, 0.2112, 0.947], ["O", 0.2938, 0.3579, 0.9103], ["O", 0.8974, 0.289, 0.7847], ["O", 0.2478, 0.7456, 0.7397], ["O", 0.7971, 0.0495, 0.8831], ["O", 0.1668, 0.3205, 0.6482], ["Al", 0.1244, 0.1921, 0.6731], ["Sm", 0.8856, 0.5411, 0.6819], ["Al", 0.5708, 0.4038, 0.7724], ["O", 0.5304, 0.0561, 0.9572], ["Al", 0.5579, 0.8907, 0.723], ["O", 0.568, 0.083, 0.7908], ["O", 0.6933, 0.9633, 0.696], ["O", 0.1502, 0.3288, 0.9609], ["Al", 0.9548, 0.1137, 0.7559], ["O", 0.8055, 0.6553, 0.6485], ["O", 0.396, 0.3658, 0.7574], ["Al", 0.5649, 0.621, 0.73], ["O", 0.9299, 0.4343, 0.8367], ["O", 0.3845, 0.5411, 0.7218], ["O", 0.5986, 0.2859, 0.7497], ["Sm", 0.8046, 0.2637, 0.8736], ["O", 0.961, 0.7409, 0.7009], ["O", 0.4717, 0.2008, 0.6974], ["Al", 0.3061, 0.3299, 0.9467], ["O", 0.7248, 0.7697, 0.8024], ["Al", 0.269, 0.6218, 0.7179], ["Al", 0.4421, 0.3744, 0.8885], ["Sm", 0.3394, 0.0452, 0.9336], ["O", 0.8638, 0.4565, 0.7317], ["O", 0.5606, 0.8906, 0.8233], ["O", 0.1999, 0.8319, 0.96], ["Al", 0.8129, 0.7739, 0.8366], ["O", 0.4757, 0.6764, 0.908], ["O", 0.0188, 0.5427, 0.6445], ["O", 0.2741, 0.9749, 0.8908], ["O", 0.5282, 0.0192, 0.7336], ["O", 0.8943, 0.9328, 0.7433], ["Al", 0.5043, 0.8188, 0.664], ["O", 0.6443, 0.79, 0.9593], ["O", 0.6247, 0.2763, 0.6435], ["Sm", 0.8714, 0.8795, 0.6976], ["O", 0.6017, 0.7857, 0.7467], ["O", 0.6585, 0.3448, 0.9625], ["O", 0.0684, 0.0146, 0.6524], ["Al", 0.4861, 0.23, 0.8349], ["O", 0.7294, 0.3101, 0.9146], ["O", 0.5736, 0.049, 0.8779], ["O", 0.3672, 0.7848, 0.8637], ["O", 0.451, 0.4932, 0.9601], ["O", 0.078, 0.1367, 0.8846], ["O", 0.0412, 0.5115, 0.9611], ["Al", 0.7499, 0.1335, 0.7981], ["Al", 0.5639, 0.7344, 0.8218], ["Al", 0.1622, 0.7096, 0.7737], ["O", 0.5081, 0.4607, 0.6476], ["Al", 0.6102, 0.6613, 0.8872], ["Al", 0.8097, 0.8076, 0.9439], ["O", 0.3434, 0.1555, 0.6482]]}, "structure_after_r2scan": {"lattice_angstrom": [[9.567, 5.524, 0.0], [-9.567, 5.524, 0.0], [0.0, 0.0, 46.139]], "sites_fractional": [["Ga", 0.0042, 0.4989, 0.6062], ["Ga", 0.1701, 0.8313, 0.6049], ["Ga", 0.01, 0.0017, 0.6109], ["Ga", 0.1684, 0.3324, 0.6093], ["Ga", 0.3408, 0.6678, 0.606], ["Ga", 0.3361, 0.1655, 0.607], ["Ga", 0.4989, 0.4939, 0.6077], ["Ga", 0.6678, 0.8263, 0.6088], ["Ga", 0.5038, 0.9954, 0.6072], ["Ga", 0.6649, 0.3269, 0.6049], ["Ga", 0.8311, 0.6622, 0.6093], ["Ga", 0.8382, 0.1668, 0.6086], ["N", 0.1725, 0.6669, 0.5924], ["N", 0.3384, 0.9996, 0.5938], ["N", 0.1692, 0.1649, 0.5943], ["N", 0.3355, 0.4983, 0.5945], ["N", 0.5068, 0.8331, 0.593], ["N", 0.4993, 0.3301, 0.5928], ["N", 0.6662, 0.6609, 0.594], ["N", 0.8394, 0.9965, 0.5968], ["N", 0.6689, 0.1617, 0.5929], ["N", 0.8337, 0.4973, 0.5944], ["N", 1.0, 0.8311, 0.5955], ["N", 0.0031, 0.332, 0.5938], ["Ga", 0.1676, 0.6666, 0.5508], ["Ga", 0.335, 0.0008, 0.5514], ["Ga", 0.1664, 0.1664, 0.5521], ["Ga", 0.3333, 0.4992, 0.552], ["Ga", 0.5013, 0.8337, 0.5513], ["Ga", 0.4994, 0.3332, 0.5511], ["Ga", 0.6664, 0.6659, 0.552], ["Ga", 0.8344, 0.9994, 0.5531], ["Ga", 0.6671, 0.1655, 0.5513], ["Ga", 0.8335, 0.5004, 0.5518], ["Ga", 0.999, 0.8334, 0.5523], ["Ga", 0.0005, 0.3328, 0.5519], ["N", 0.0, 0.5, 0.5379], ["N", 0.1667, 0.8333, 0.5379], ["N", 0.0, 0.0, 0.5379], ["N", 0.1667, 0.3333, 0.5379], ["N", 0.3333, 0.6667, 0.5379], ["N", 0.3333, 0.1667, 0.5379], ["N", 0.5, 0.5, 0.5379], ["N", 0.6667, 0.8333, 0.5379], ["N", 0.5, 0.0, 0.5379], ["N", 0.6667, 0.3333, 0.5379], ["N", 0.8333, 0.6667, 0.5379], ["N", 0.8333, 0.1667, 0.5379], ["Ga", 0.0, 0.5, 0.4955], ["Ga", 0.1667, 0.8333, 0.4955], ["Ga", 0.0, 0.0, 0.4955], ["Ga", 0.1667, 0.3333, 0.4955], ["Ga", 0.3333, 0.6667, 0.4955], ["Ga", 0.3333, 0.1667, 0.4955], ["Ga", 0.5, 0.5, 0.4955], ["Ga", 0.6667, 0.8333, 0.4955], ["Ga", 0.5, 0.0, 0.4955], ["Ga", 0.6667, 0.3333, 0.4955], ["Ga", 0.8333, 0.6667, 0.4955], ["Ga", 0.8333, 0.1667, 0.4955], ["N", 0.1667, 0.6667, 0.4817], ["N", 0.3333, 1.0, 0.4817], ["N", 0.1667, 0.1667, 0.4817], ["N", 0.3333, 0.5, 0.4817], ["N", 0.5, 0.8333, 0.4817], ["N", 0.5, 0.3333, 0.4817], ["N", 0.6667, 0.6667, 0.4817], ["N", 0.8333, 1.0, 0.4817], ["N", 0.6667, 0.1667, 0.4817], ["N", 0.8333, 0.5, 0.4817], ["N", 0.0, 0.8333, 0.4817], ["N", 1.0, 0.3333, 0.4817], ["Ga", 0.1667, 0.6667, 0.4392], ["Ga", 0.3333, 1.0, 0.4392], ["Ga", 0.1667, 0.1667, 0.4392], ["Ga", 0.3333, 0.5, 0.4392], ["Ga", 0.5, 0.8333, 0.4392], ["Ga", 0.5, 0.3333, 0.4392], ["Ga", 0.6667, 0.6667, 0.4392], ["Ga", 0.8333, 1.0, 0.4392], ["Ga", 0.6667, 0.1667, 0.4392], ["Ga", 0.8333, 0.5, 0.4392], ["Ga", 0.0, 0.8333, 0.4392], ["Ga", 1.0, 0.3333, 0.4392], ["N", 0.0, 0.5, 0.4254], ["N", 0.1667, 0.8333, 0.4254], ["N", 0.0, 0.0, 0.4254], ["N", 0.1667, 0.3333, 0.4254], ["N", 0.3333, 0.6667, 0.4254], ["N", 0.3333, 0.1667, 0.4254], ["N", 0.5, 0.5, 0.4254], ["N", 0.6667, 0.8333, 0.4254], ["N", 0.5, 0.0, 0.4254], ["N", 0.6667, 0.3333, 0.4254], ["N", 0.8333, 0.6667, 0.4254], ["N", 0.8333, 0.1667, 0.4254], ["Ga", 0.0, 0.5, 0.3829], ["Ga", 0.1667, 0.8333, 0.3829], ["Ga", 0.0, 0.0, 0.3829], ["Ga", 0.1667, 0.3333, 0.3829], ["Ga", 0.3333, 0.6667, 0.3829], ["Ga", 0.3333, 0.1667, 0.3829], ["Ga", 0.5, 0.5, 0.3829], ["Ga", 0.6667, 0.8333, 0.3829], ["Ga", 0.5, 0.0, 0.3829], ["Ga", 0.6667, 0.3333, 0.3829], ["Ga", 0.8333, 0.6667, 0.3829], ["Ga", 0.8333, 0.1667, 0.3829], ["N", 0.1667, 0.6667, 0.3691], ["N", 0.3333, 1.0, 0.3691], ["N", 0.1667, 0.1667, 0.3691], ["N", 0.3333, 0.5, 0.3691], ["N", 0.5, 0.8333, 0.3691], ["N", 0.5, 0.3333, 0.3691], ["N", 0.6667, 0.6667, 0.3691], ["N", 0.8333, 1.0, 0.3691], ["N", 0.6667, 0.1667, 0.3691], ["N", 0.8333, 0.5, 0.3691], ["N", 0.0, 0.8333, 0.3691], ["N", 1.0, 0.3333, 0.3691], ["H", 0.3333, 1.0, 0.347], ["H", 0.1667, 0.1667, 0.347], ["H", 0.3333, 0.5, 0.347], ["H", 0.5, 0.8333, 0.347], ["H", 0.6667, 0.6667, 0.347], ["H", 0.6667, 0.1667, 0.347], ["H", 0.8333, 0.5, 0.347], ["H", 0.0, 0.8333, 0.347], ["H", 1.0, 0.3333, 0.347], ["Ga", 0.0011, 0.503, 0.0014], ["Ga", 0.1663, 0.8355, 0.0001], ["Ga", 0.9933, 0.9969, 0.9966], ["Ga", 0.1637, 0.3326, 0.0011], ["Ga", 0.3335, 0.6693, 0.0029], ["Ga", 0.3242, 0.1684, 0.0021], ["Ga", 0.4962, 0.5024, 0.0004], ["Ga", 0.6641, 0.8325, 0.9993], ["Ga", 0.5036, 0.0093, 0.9983], ["Ga", 0.6633, 0.3412, 0.0028], ["Ga", 0.8302, 0.6659, 0.9967], ["Ga", 0.8327, 0.1719, 0.0011], ["N", 0.1667, 0.6698, 0.015], ["N", 0.3347, 0.0043, 0.0132], ["N", 0.1547, 0.1626, 0.0147], ["N", 0.3299, 0.5002, 0.0151], ["N", 0.5016, 0.8411, 0.0133], ["N", 0.4934, 0.3359, 0.0147], ["N", 0.6644, 0.6664, 0.0139], ["N", 0.8284, 0.0018, 0.0128], ["N", 0.6665, 0.1727, 0.0144], ["N", 0.8355, 0.5053, 0.0139], ["N", 0.9978, 0.8327, 0.0127], ["N", 0.9993, 0.3358, 0.0148], ["Ga", 0.1665, 0.6673, 0.0568], ["Ga", 0.3339, 0.0002, 0.0558], ["Ga", 0.1637, 0.1653, 0.0564], ["Ga", 0.333, 0.4995, 0.0568], ["Ga", 0.5015, 0.8355, 0.0559], ["Ga", 0.4987, 0.334, 0.0567], ["Ga", 0.667, 0.6666, 0.0558], ["Ga", 0.8333, 0.0, 0.0554], ["Ga", 0.6665, 0.1668, 0.0564], ["Ga", 0.8344, 0.5022, 0.0561], ["Ga", 0.9992, 0.8332, 0.0551], ["Ga", 0.0002, 0.3336, 0.0566], ["N", 0.0, 0.5, 0.0702], ["N", 0.1667, 0.8333, 0.0702], ["N", 0.0, 0.0, 0.0702], ["N", 0.1667, 0.3333, 0.0702], ["N", 0.3333, 0.6667, 0.0702], ["N", 0.3333, 0.1667, 0.0702], ["N", 0.5, 0.5, 0.0702], ["N", 0.6667, 0.8333, 0.0702], ["N", 0.5, 0.0, 0.0702], ["N", 0.6667, 0.3333, 0.0702], ["N", 0.8333, 0.6667, 0.0702], ["N", 0.8333, 0.1667, 0.0702], ["Ga", 0.0, 0.5, 0.1126], ["Ga", 0.1667, 0.8333, 0.1126], ["Ga", 0.0, 0.0, 0.1126], ["Ga", 0.1667, 0.3333, 0.1126], ["Ga", 0.3333, 0.6667, 0.1126], ["Ga", 0.3333, 0.1667, 0.1126], ["Ga", 0.5, 0.5, 0.1126], ["Ga", 0.6667, 0.8333, 0.1126], ["Ga", 0.5, 0.0, 0.1126], ["Ga", 0.6667, 0.3333, 0.1126], ["Ga", 0.8333, 0.6667, 0.1126], ["Ga", 0.8333, 0.1667, 0.1126], ["N", 0.1667, 0.6667, 0.1265], ["N", 0.3333, 1.0, 0.1265], ["N", 0.1667, 0.1667, 0.1265], ["N", 0.3333, 0.5, 0.1265], ["N", 0.5, 0.8333, 0.1265], ["N", 0.5, 0.3333, 0.1265], ["N", 0.6667, 0.6667, 0.1265], ["N", 0.8333, 1.0, 0.1265], ["N", 0.6667, 0.1667, 0.1265], ["N", 0.8333, 0.5, 0.1265], ["N", 0.0, 0.8333, 0.1265], ["N", 1.0, 0.3333, 0.1265], ["Ga", 0.1667, 0.6667, 0.1689], ["Ga", 0.3333, 1.0, 0.1689], ["Ga", 0.1667, 0.1667, 0.1689], ["Ga", 0.3333, 0.5, 0.1689], ["Ga", 0.5, 0.8333, 0.1689], ["Ga", 0.5, 0.3333, 0.1689], ["Ga", 0.6667, 0.6667, 0.1689], ["Ga", 0.8333, 1.0, 0.1689], ["Ga", 0.6667, 0.1667, 0.1689], ["Ga", 0.8333, 0.5, 0.1689], ["Ga", 0.0, 0.8333, 0.1689], ["Ga", 1.0, 0.3333, 0.1689], ["N", 0.0, 0.5, 0.1827], ["N", 0.1667, 0.8333, 0.1827], ["N", 0.0, 0.0, 0.1827], ["N", 0.1667, 0.3333, 0.1827], ["N", 0.3333, 0.6667, 0.1827], ["N", 0.3333, 0.1667, 0.1827], ["N", 0.5, 0.5, 0.1827], ["N", 0.6667, 0.8333, 0.1827], ["N", 0.5, 0.0, 0.1827], ["N", 0.6667, 0.3333, 0.1827], ["N", 0.8333, 0.6667, 0.1827], ["N", 0.8333, 0.1667, 0.1827], ["Ga", 0.0, 0.5, 0.2252], ["Ga", 0.1667, 0.8333, 0.2252], ["Ga", 0.0, 0.0, 0.2252], ["Ga", 0.1667, 0.3333, 0.2252], ["Ga", 0.3333, 0.6667, 0.2252], ["Ga", 0.3333, 0.1667, 0.2252], ["Ga", 0.5, 0.5, 0.2252], ["Ga", 0.6667, 0.8333, 0.2252], ["Ga", 0.5, 0.0, 0.2252], ["Ga", 0.6667, 0.3333, 0.2252], ["Ga", 0.8333, 0.6667, 0.2252], ["Ga", 0.8333, 0.1667, 0.2252], ["N", 0.1667, 0.6667, 0.239], ["N", 0.3333, 1.0, 0.239], ["N", 0.1667, 0.1667, 0.239], ["N", 0.3333, 0.5, 0.239], ["N", 0.5, 0.8333, 0.239], ["N", 0.5, 0.3333, 0.239], ["N", 0.6667, 0.6667, 0.239], ["N", 0.8333, 1.0, 0.239], ["N", 0.6667, 0.1667, 0.239], ["N", 0.8333, 0.5, 0.239], ["N", 0.0, 0.8333, 0.239], ["N", 1.0, 0.3333, 0.239], ["H", 0.3333, 1.0, 0.2611], ["H", 0.1667, 0.1667, 0.2611], ["H", 0.3333, 0.5, 0.2611], ["H", 0.5, 0.8333, 0.2611], ["H", 0.6667, 0.6667, 0.2611], ["H", 0.6667, 0.1667, 0.2611], ["H", 0.8333, 0.5, 0.2611], ["H", 0.0, 0.8333, 0.2611], ["H", 1.0, 0.3333, 0.2611], ["O", 0.0708, 0.543, 0.7796], ["O", 0.8216, 0.1821, 0.6471], ["O", 0.4166, 0.6029, 0.8107], ["O", 0.945, 0.9565, 0.959], ["Al", 0.1379, 0.325, 0.8914], ["Al", 0.3129, 0.6537, 0.8877], ["Al", 0.4771, 0.6593, 0.9455], ["O", 0.6625, 0.3366, 0.8444], ["Al", 0.1173, 0.7862, 0.7199], ["Al", 0.2065, 0.9897, 0.6628], ["Al", 0.284, 0.2151, 0.7801], ["O", 0.4277, 0.7823, 0.6987], ["Al", 0.6643, 0.1602, 0.6591], ["Al", 0.7959, 0.488, 0.8274], ["Al", 0.7534, 0.8708, 0.769], ["O", 0.7919, 0.821, 0.9057], ["O", 0.8101, 0.0416, 0.7799], ["Al", 0.0295, 0.4234, 0.8101], ["O", 0.2843, 0.8412, 0.7962], ["O", 0.6514, 0.6909, 0.6978], ["Al", 0.4397, 0.9523, 0.8113], ["O", 0.1372, 0.2224, 0.7575], ["O", 0.5311, 0.9898, 0.6481], ["Al", 0.6441, 0.595, 0.6676], ["Al", 0.9712, 0.3995, 0.7511], ["Al", 0.8423, 0.5867, 0.7572], ["Sm", 0.1767, 0.0543, 0.8518], ["O", 0.1561, 0.3826, 0.819], ["O", 0.4525, 0.2884, 0.9219], ["O", 0.9397, 0.9276, 0.8532], ["Al", 0.3113, 0.1384, 0.7172], ["O", 0.2185, 0.4852, 0.8703], ["O", 0.7756, 0.1401, 0.8347], ["Al", 0.1877, 0.6719, 0.9478], ["O", 0.8007, 0.6544, 0.9576], ["O", 0.1442, 0.6583, 0.6938], ["Al", 0.0137, 0.3467, 0.9463], ["O", 0.2057, 0.6672, 0.9122], ["O", 0.1366, 0.4542, 0.731], ["O", 0.3823, 0.2613, 0.8609], ["Al", 0.192, 0.687, 0.6577], ["Al", 0.8295, 0.154, 0.7], ["O", 0.6609, 0.7915, 0.8552], ["O", 0.4017, 0.0489, 0.8369], ["Al", 0.3132, 0.4892, 0.8378], ["Al", 0.2551, 0.3776, 0.7362], ["O", 0.4678, 0.529, 0.863], ["Al", 0.9047, 0.9898, 0.886], ["O", 0.9626, 0.1228, 0.6895], ["O", 0.8429, 0.2241, 0.9613], ["O", 0.7559, 0.4956, 0.7895], ["O", 0.6524, 0.4496, 0.6884], ["O", 0.341, 0.6738, 0.9627], ["Al", 0.6672, 0.9898, 0.8571], ["O", 0.7397, 0.2521, 0.6925], ["O", 0.4648, 0.2928, 0.8], ["O", 0.3268, 0.108, 0.7538], ["O", 0.2444, 0.2466, 0.7032], ["O", 0.0179, 0.7352, 0.756], ["Al", 0.4981, 0.3068, 0.6648], ["Al", 0.6455, 0.3162, 0.714], ["Al", 0.3967, 0.9538, 0.8702], ["O", 0.6334, 0.7828, 0.6478], ["Al", 0.6356, 0.4119, 0.9285], ["O", 0.2069, 0.9677, 0.7009], ["O", 0.8957, 0.2204, 0.7342], ["O", 0.3497, 0.7041, 0.6456], ["O", 0.0028, 0.3338, 0.9092], ["O", 0.6176, 0.5266, 0.9039], ["O", 0.1856, 0.1073, 0.8074], ["O", 0.1909, 0.8412, 0.6457], ["O", 0.6727, 0.5851, 0.75], ["Al", 0.496, 0.1248, 0.7598], ["O", 0.813, 0.6381, 0.8419], ["O", 0.2874, 0.1714, 0.9635], ["Al", 0.6889, 0.2174, 0.9472], ["O", 0.2944, 0.3752, 0.9101], ["O", 0.8953, 0.3028, 0.785], ["O", 0.2469, 0.7572, 0.7398], ["O", 0.7979, 0.0589, 0.8843], ["O", 0.17, 0.3269, 0.6478], ["Al", 0.1237, 0.202, 0.6734], ["Sm", 0.8935, 0.5363, 0.6815], ["Al", 0.5706, 0.4196, 0.7731], ["O", 0.5351, 0.0599, 0.9583], ["Al", 0.5547, 0.9045, 0.7231], ["O", 0.5725, 0.0993, 0.7906], ["O", 0.6865, 0.9777, 0.695], ["O", 0.1549, 0.3267, 0.9606], ["Al", 0.9553, 0.1223, 0.7551], ["O", 0.8053, 0.651, 0.649], ["O", 0.3953, 0.3805, 0.7581], ["Al", 0.5617, 0.634, 0.731], ["O", 0.9338, 0.4554, 0.8362], ["O", 0.3822, 0.5531, 0.7227], ["O", 0.5973, 0.3028, 0.7497], ["Sm", 0.8103, 0.2797, 0.874], ["O", 0.9588, 0.7419, 0.7008], ["O", 0.4709, 0.2086, 0.6975], ["Al", 0.3213, 0.326, 0.9444], ["O", 0.7228, 0.7819, 0.8021], ["Al", 0.269, 0.6327, 0.7184], ["Al", 0.4417, 0.3898, 0.8883], ["Sm", 0.3364, 0.0364, 0.9341], ["O", 0.8618, 0.4668, 0.7322], ["O", 0.5622, 0.9051, 0.8227], ["O", 0.1968, 0.8272, 0.9609], ["Al", 0.8086, 0.785, 0.8363], ["O", 0.4754, 0.683, 0.908], ["O", 0.035, 0.5463, 0.6443], ["O", 0.2752, 0.976, 0.8898], ["O", 0.5327, 0.0377, 0.7338], ["O", 0.8906, 0.9426, 0.7419], ["Al", 0.5187, 0.8317, 0.6652], ["O", 0.6427, 0.789, 0.9594], ["O", 0.623, 0.2821, 0.6438], ["Sm", 0.8674, 0.8846, 0.6942], ["O", 0.5994, 0.8008, 0.7469], ["O", 0.6583, 0.3484, 0.9635], ["O", 0.0645, 0.0181, 0.6526], ["Al", 0.4881, 0.2412, 0.8351], ["O", 0.7137, 0.3121, 0.915], ["O", 0.5725, 0.0524, 0.8777], ["O", 0.3656, 0.7869, 0.8628], ["O", 0.4547, 0.4942, 0.9602], ["O", 0.0784, 0.1438, 0.8861], ["O", 0.0441, 0.5107, 0.9616], ["Al", 0.753, 0.1447, 0.7982], ["Al", 0.5608, 0.7472, 0.8214], ["Al", 0.162, 0.7229, 0.7739], ["O", 0.5028, 0.4599, 0.6477], ["Al", 0.6107, 0.6717, 0.8867], ["Al", 0.807, 0.8069, 0.9436], ["O", 0.34, 0.1552, 0.648]]}, "definitions": "The barrier for holes is the channel's valence edge less the insulator's, and that for electrons is the insulator's conduction edge less the channel's. By our own rule, the glass's valence edge passes over one filled level for every 20 anions, which in oxides usually puts it 0.2 to 0.7 eV under the highest, and with nitrogen can put it further. Its conduction edge passes over up to as many empty levels that are spread over fewer than ten atoms.", "run_times": ["r²SCAN and HSE06 on the channel's crystal in our DFT code (4 atoms): 11 s on 16 vCPUs (Intel Xeon).", "melt, quench and vibrations of the glass with PET-MAD, 6 runs (120 atoms): 2,503 to 2,687 s each on 4 vCPUs (AMD EPYC).", "r²SCAN relaxation of the glass in our DFT code, 6 runs (120 atoms): 153 to 387 s each on 16 vCPUs (AMD EPYC, Intel Xeon).", "levels of the glass in our DFT code, once with HSE06 and twice with dielectric-dependent PBE0, 6 runs (120 atoms): 153 to 725 s each on 16 vCPUs (AMD EPYC, Intel Xeon).", "melt and quench of the insulator on the channel with PET-MAD, 10 runs (302 atoms): 1,101 to 1,780 s each on 16 vCPUs (AMD EPYC, Intel Xeon).", "r²SCAN relaxation of the stack in our DFT code, 10 runs (392 atoms): 353 to 1,156 s each on 16 vCPUs (AMD EPYC, Intel Xeon)."]}